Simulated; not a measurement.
{"formula": "Sr3Cu2Ge4", "space_group": "C2/m", "property": "orbital make-up of the electronic states", "method": {"name": "r²SCAN, with Löwdin's projections of the states", "program": "our DFT code", "known_error": "In our tests on 61 crystals, our DFT code and VASP agreed within 0.05 eV on a centre and 1 point on a share nine times in ten, but another choice of orbitals often changes a share by 10 to 60% of itself, and typically moves a centre by 0.1 eV, or by 0.3 for an early metal's d and 0.7 for a metal's p."}, "notes": ["Our DFT code projects the states on free atoms' orbitals, made orthogonal by Löwdin's method, and our own script averages over energy, so counts and shares are approximate.", "A shell's centre is the mean energy of the middle 80% of its filled states, over all its element's atoms, and its marks are the means around their 10% and 90% points. Its count includes its share of the bonds, so a formally empty shell has one too.", "Energies are from the Fermi level, and states are counted down to −12 eV, or −17 for Ge 4s and Ge 4p. A shell may have gaps between its marks, so its centre is a mean and needn't be a level. Weight in a distant band can pull a mark far out, and the centre too.", "Densities of states are of both spins, and are converged to about 5%, except beside narrow peaks and in dips. Those at the Fermi level are averaged over about 0.1 eV, so beside a steep edge they take in its tail.", "The rest of the states lies in shells that aren't named, such as most elements' outer s, or in no orbital, as between the atoms. Most metals' empty p shells aren't projected on, so their neighbours' counts and shares take in part of that weight.", "The empty d shell of Sr is projected on for the shares, and not for the counts.", "The d shell of Sr is wide enough to take in part of the neighbours' states, so its weight at the Fermi level can be too high."], "values": {"filled_shells": {"Cu 3d": {"electrons_per_atom": 9.8, "centre_eV": -3.09, "lower_mark_eV": -3.6, "upper_mark_eV": -2.3}, "Ge 4s": {"electrons_per_atom": 1.5, "centre_eV": -8.42, "lower_mark_eV": -10.3, "upper_mark_eV": -4.0}, "Ge 4p": {"electrons_per_atom": 3.5, "centre_eV": -2.3, "lower_mark_eV": -5.5, "upper_mark_eV": -0.5}}, "states_at_the_fermi_level_per_eV_per_atom": 0.4, "mean_states_per_eV_per_atom_in_ranges_from_the_fermi_level": {"−1.5 to 0 eV": 0.54, "−0.3 to 0 eV": 0.45, "0 to 0.3 eV": 0.34, "0 to 1.5 eV": 0.3}, "shares_at_the_fermi_level_percent": {"Ge 4p": 47, "Sr 4d": 35, "Cu 3d": 8, "Ge 4s": 2, "the rest": 7}, "states_at_the_fermi_level_per_eV_per_atom_of_its_element": {"Sr 4d": 0.43, "Cu 3d": 0.15, "Ge 4s": 0.017, "Ge 4p": 0.43}}, "structure": {"cell": {"a": 11.858, "b": 4.175, "c": 8.683, "beta": 95.96}, "sites": [["Sr", "2a", 0, 0, 0], ["Sr", "4i", 0.3358, 0, 0.3361], ["Cu", "4i", 0.3912, 0, 0.7183], ["Ge", "4i", 0.0567, 0, 0.3861], ["Ge", "4i", 0.2822, 0, 0.9335]], "relaxed_in": "r²SCAN", "starting_structure": "a calculated one from the Alexandria database"}, "ground_state": {"method": "r²SCAN", "program": "our DFT code", "energy_above_hull_meV_per_atom": 1, "magnetic_order": "none"}, "notes_on_the_results": {"notes": ["Within 1.5 eV of the Fermi level the density of states, per eV and atom and averaged over about 0.1 eV, is highest (0.67) at −1.35 eV. Within 1.5 eV of the Fermi level it is lowest (0.17) at +0.70 eV."]}, "run_times": {"this_property": ["Our DFT code, r²SCAN single point with density of states, 2 runs (9 atoms, 324 k-points, 2,312-point k-mesh for the density of states): 49 to 53 s each on 16 vCPUs (AMD EPYC).", "Of these, the runs added for the analysis of the shells (methods run: r²SCAN) used 14 vCPU-minutes.", "Of these, the runs added for the analysis of the Fermi level (methods run: r²SCAN) used 13 vCPU-minutes.", "A calculation may also rest on runs that weren't added for it."]}}